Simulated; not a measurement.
{"formula": "NaCu2AmF8", "space_group": "I422", "property": "relaxed structure and formation energy", "method": {"name": "r²SCAN+U (U = 3 eV on Cu)", "program": "dft", "known_error": "On oxides, oxysalts and halides of mono- and divalent Cu in our tests, each left out of the fit of its elements' energies, it missed measured formation enthalpies by 0.02 eV per atom on average."}, "notes": ["DFT took every step of the relaxation. No distortion of lower symmetry was looked for, except any that an order of spins or orbitals brings, so the crystal may be unstable against one.", "The values with spin–orbit coupling rest on a further run, with no atom moved and the spins started along c. All the others leave it out. With Pa to Cm we haven't tested the coupling's effect on the formation energy against measurement, and it can differ much between functionals and between programs.", "The hull is built from a list of measured and predicted phases of these elements, in the same method. Most of those were relaxed by a learned potential and then loosely by DFT, which in a few left the potential's cell as it was.", "The energies of the metals with a U, and of O₂, F₂ and Cl₂, each have a shift that is fitted to measured formation enthalpies.", "The density takes Am's mass number as 243.", "Our list of phases has no other structure of this formula, so none was compared.", "Nearly all the compounds of Am from which the hull is built are copies of like elements' compounds, so a missing competing phase is likelier than usual.", "A partly filled 5f shell has several states in r²SCAN, and a calculation can end in one that is up to 0.1 eV per atom above the lowest, with another gap and another ranking of the magnetic orders. In our tests against measurement, r²SCAN bound trivalent americium too weakly, by about 0.8 eV for each Am atom, and tetravalent by 0.4. So it can make americium divalent where it really isn't.", "The moments on americium are the spins alone, without the orbital moment. In trivalent americium, the usual kind, the orbital moment cancels the spin, so americium may really have no moment.", "Americium has no stable isotope, so this crystal is radioactive.", "Its two gaps alone don't show whether spin–orbit coupling has inverted the bands.", "With spin–orbit coupling a gap in r²SCAN+U is usually too narrow, unless the bands are inverted, so it needn't be nearer the real one than the gap without.", "r²SCAN+U can choose the wrong magnetic order, or give one to a crystal that really has none."], "caution": "Some of these results are doubtful; see the notes after them.", "structure": {"cell": {"a": 5.42, "c": 10.466}, "sites": [["Na", "2a", 0, 0, 0], ["Cu", "4d", 0, 0.5, 0.25], ["Am", "2b", 0, 0, 0.5], ["F", "16k", 0.1766, 0.3171, 0.6245]], "relaxed_in": "r²SCAN+U (U = 3 eV on Cu)", "before_relaxation": {"source": "a calculated one, made by putting other elements into a structure from the Materials Project or the Crystallography Open Database, with its cell estimated from like compounds, by learned potentials and a fit to DFT's volumes", "space_group": "I422", "cell": {"a": 5.447, "c": 10.295}, "sites": [["Na", "2a", 0, 0, 0], ["Cu", "4d", 0, 0.5, 0.25], ["Am", "2b", 0, 0, 0.5], ["F", "16k", 0.173, 0.3162, 0.6228]]}}, "values": {"formation_energy_eV_per_atom": -2.797, "energy_above_hull_meV_per_atom": 0, "band_gap_eV": 0.72, "gap_is_direct": false, "least_direct_gap_eV": 0.76, "density_g_per_cm3": 5.89, "volume_Å3_per_atom": 12.81, "magnetic_order": "ferrimagnetic", "kind_of_order_is_decided_in_this_method": true, "net_moment_μB_per_formula_unit": 4.0, "formation_energy_with_spin_orbit_eV_per_atom": -2.808, "band_gap_with_spin_orbit_eV": 0.27, "dimensions_of_bonding": 3, "is_polar": false, "nearest_neighbours_Å": {"Cu–F": 1.9, "Am–F": 2.36, "Na–F": 2.4}, "neighbours": {"Na": "8 F at 2.40 Å", "Cu": "4 F at 1.90 Å [CuF₄ square]", "Am": "8 F at 2.36 Å", "F": "1 Cu at 1.90 Å, 1 Am at 2.36 Å and 1 Na at 2.40 Å"}, "shortest_distances_of_other_pairs_Å": {"Na–Cu": 3.77, "Cu–Am": 3.77, "Na–Am": 3.83, "Cu–Cu": 3.83}, "lowest_mixture_of_other_formulas": [{"formula": "NaCuF3", "space_group": "P-1", "share_of_atoms": 0.417, "formation_energy_eV_per_atom": -2.349, "structure_is_from": "the Materials Project"}, {"formula": "AmF3", "space_group": "P6_3cm", "share_of_atoms": 0.333, "formation_energy_eV_per_atom": -4.048, "structure_is_by_analogy": true}, {"formula": "CuF2", "space_group": "P2_1/c", "share_of_atoms": 0.25, "formation_energy_eV_per_atom": -1.878, "structure_is_from": "the Materials Project"}], "energy_above_that_mixture_meV_per_atom": 0}, "notes_on_the_results": {"notes": ["Through its 8 F, Na shares edges with 4 Am, and corners with 8 Cu. Through its 4 F, Cu shares corners with 4 Na and 4 Am. Through its 8 F, Am shares edges with 4 Na, and corners with 8 Cu.", "The formation energy is relative to bcc Na, Cu's fitted energy, distorted double hcp Am (antiferromagnetic in r²SCAN, unlike the real metal) and F₂'s fitted energy.", "The relaxed crystal is itself among the listed phases, one built by analogy with a form of NaEuCu₂F₈.", "Occupations of the d shells' natural orbitals, out of 1 for each spin, with U = 3 eV on Cu: Cu, majority 1.00 × 2, 0.99 × 3 and minority 1.00 × 3, 0.98, 0.24.", "The electrons with a U may settle in several states, and this is the lowest that a search found in this cell.", "The band gap is indirect, from Γ to the zone-boundary point k = (0.5, 0.5, 0.5). Both edges of the gap belong to the majority spin. The least direct gap within one spin lies at the zone-boundary point k = (0.5, 0.5, 0.5). r²SCAN puts the filled 5f levels of americium too high and the empty ones too low, so the real gap may be much wider than r²SCAN's, as it was by 1.5 to 2 eV in our tests of three dioxides. Here k is in the reciprocal axes of the conventional cell."]}, "run_times": {"relaxation_and_ground_state": ["r²SCAN+U single point, 11 runs (12 atoms, spin-polarised): from 19 s (32 k-points, light settings) to 95 s (256 k-points) on 4 vCPUs, summing to 9.0 min.", "r²SCAN+U single point, 7 runs (24 atoms, spin-polarised): from 27 s to 67 s (both of those: 64 k-points, light settings) on 16 vCPUs, summing to 5.1 min.", "r²SCAN+U search for the lowest filling of the orbitals, 2 runs (12 atoms, 16 k-points, spin-polarised, light settings): 13 to 15 s each on 4 vCPUs.", "r²SCAN+U relaxation, 3 runs (spin-polarised): from 37 s (12 atoms, 147 k-points, 7 steps) to 3.0 min (24 atoms, 64 k-points, 5 steps) on 16 vCPUs, summing to 4.5 min.", "r²SCAN+U single point with band energies (12 atoms, 256 k-points, bands at 90 k-points, spin-polarised): 23 s on 16 vCPUs (AMD EPYC).", "r²SCAN+U single point with band energies, 2 runs (12 atoms, spin-polarised): 46 s (75 k-points, bands at 16 k-points) and 1.8 min (256 k-points, bands at 20 k-points) on 4 vCPUs (Intel Xeon).", "r²SCAN+U+SOC single point with band energies, 2 runs (12 atoms, 75 k-points): 32 s (bands at 16 k-points) and 3.0 min (with a search for the band edges over many further k-points) on 16 vCPUs.", "Together these used 4.4 vCPU-hours."]}}